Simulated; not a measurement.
{"formula": "C12H22CoO6", "space_group": "P-1", "property": "magnetic ordering temperature, exchange couplings and magnons", "method": {"name": "r²SCAN+rVV10 fit to collinear orders' energies, with a classical Monte Carlo", "program": "The DFT code and UppASD 6.0.2", "known_error": "On insulators in our tests, it came within a quarter of the measured ordering temperature for 8 of 17, and was mostly too high."}, "notes": ["These values belong to the calculated collinear order, which may well not be the real one, and another order would have others.", "The couplings are from the energies of collinear orders, with the relaxed crystal held. 14 runs were made, in cells of up to 82 atoms. The k-meshes have 16 to 27 points.", "The model leaves out anisotropy, which can hold a collinear order against a small gain.", "The Curie–Weiss temperature is much rougher than an ordering temperature, and can have the wrong sign where couplings compete.", "A coupling's neighbours are the number of such pairs that an atom of its first site has, on average.", "With the same couplings, quantum spins S would have mean-field and Curie–Weiss temperatures (S + 1)/S times as large as these classical ones.", "The remaining notes are on the crystal's structure and ground state.", "Without a U, the gap in r²SCAN+rVV10 of a compound with moments on an open d shell can be several times too narrow.", "r²SCAN+rVV10 can choose the wrong magnetic order, or give one to a crystal that really has none."], "caution": "Some of these results are doubtful; see the notes after them.", "structure": {"cell": {"a": 5.243, "b": 7.706, "c": 9.358, "alpha": 105.55, "beta": 91.51, "gamma": 106.12}, "sites": [["Co", "1a", 0, 0, 0], ["H", "2i", 0.0543, 0.7807, 0.2157], ["H", "2i", 0.1145, 0.7157, 0.4562], ["H", "2i", 0.2314, 0.4294, 0.4297], ["H", "2i", 0.4034, 0.8108, 0.2129], ["H", "2i", 0.4067, 0.8312, 0.5855], ["H", "2i", 0.2171, 0.5443, 0.7311], ["H", "2i", 0.3683, 0.4452, 0.845], ["H", "2i", 0.1667, 0.5866, 0.1225], ["H", "2i", 0.2303, 0.966, 0.5241], ["H", "2i", 0.3653, 0.8022, 0.9753], ["H", "2i", 0.4029, 0.3879, 0.6505], ["C", "2i", 0.0472, 0.8359, 0.6853], ["C", "2i", 0.1832, 0.3165, 0.3262], ["C", "2i", 0.2068, 0.7397, 0.1496], ["C", "2i", 0.2061, 0.8348, 0.5535], ["C", "2i", 0.3617, 0.3325, 0.2185], ["C", "2i", 0.3939, 0.4999, 0.7484], ["O", "2i", 0.1353, 0.977, 0.7988], ["O", "2i", 0.1926, 0.7953, 0.0165], ["O", "2i", 0.3376, 0.211, 0.0916]], "relaxed_in": "r²SCAN+rVV10", "starting_structure": "a measured one from the Crystallography Open Database"}, "values": {"curie_temperature_K": null, "mean_field_temperature_K": null, "curie_weiss_temperature_K": -0.68, "model_keeps_the_order": false, "magnon_bandwidth_meV": null, "mean_spins_with_what_they_induce_μB": {"Co": 3.0}, "chief_couplings": [{"pair": "Co–Co", "distance_Å": 5.24, "neighbours": 2, "J_meV": -0.1}, {"pair": "Co–Co", "distance_Å": 7.71, "neighbours": 2, "J_meV": 0.01}]}, "ground_state": {"method": "r²SCAN+rVV10", "program": "dft", "energy_above_hull_meV_per_atom": 140, "magnetic_order": "ferromagnetic", "kind_of_order_is_decided_in_this_method": false}, "notes_on_the_results": {"notes": ["They are fitted to E = −Σ J e·e over pairs of unit vectors, so a positive J favours parallel spins. There are 4 couplings, out to 9.4 Å, which take in those of longer bonds. Of the couplings, 2 are too small to tell from none, and taken as none. The fit misses the energies by 0.01 meV per spin, where those energies span 0.23 meV per spin. One of the orders lies 0.21 meV per spin below the calculated order.", "All of one atom's couplings add up to: Co −0.18 meV.", "Cooled in UppASD, the model ends in a spiral or canted state, 0.20 meV per spin below this order. In that state the Co–Co pairs at 5.24 Å that are parallel in this order have a mean cosine of −1.00.", "In a classical Monte Carlo (UppASD) the cooled state orders at 0.24 K, against 0.85 K in mean field. Since that state isn't the collinear order that was calculated, neither of its temperatures is given as a value. In one direction its order has next to no stiffness, since its layers or chains are hardly coupled or since couplings cancel, and a lone layer or chain of such spins never quite orders. So the Monte Carlo's figure is only an estimate: the temperature at which the order spreads across the finite sample that was simulated, or across one of its layers. Whether and where the real crystal orders would depend on its anisotropy and on quantum fluctuations, which are left out.", "The remaining notes are on the crystal's structure and ground state.", "Its volume ends 12% smaller and its cell's b ends 10% shorter than in the measured structure from which it began. The calculation leaves out thermal and zero-point expansion.", "The magnetic order is undecided, since the lowest states are too close to rank with confidence."]}, "run_times": {"this_property": ["r²SCAN+rVV10 single point, 14 runs (82 atoms, spin-polarised): from 23 s (18 k-points) to 66 s (3×3×3 k-mesh) on 16 vCPUs (Intel Xeon), summing to 10 min.", "UppASD, classical Heisenberg Monte Carlo temperature scan with the model's ground state (1 spin and 2 couplings per cell, supercells of some thousands of spins): 24 s on 16 vCPUs (Intel Xeon).", "Together these used 2.8 vCPU-hours."]}}